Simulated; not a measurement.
{"formula": "La2MnVO6", "space_group": "P2_1/c", "property": "dielectric response", "method": {"name": "r²SCAN+U (U = 1.7 eV on Mn and 1 eV on V) finite displacements for the vibrations and the Born charges, by forces and Berry phases, and HSE06 perturbation theory for the electronic permittivity, at 0 K, in its magnetic order", "program": "dft", "known_error": "In our tests of this method on magnetic insulators in which HSE06 gave a value, most of them with a U, the electronic permittivity was typically 5% from the measured one (12 crystals, whose mean errors reached 10%), and the static one typically 7% (15, many measured at room temperature, whose mean errors reached 21%)."}, "notes": ["Perturbation theory here doesn't take r²SCAN with spin, so the electronic permittivity is HSE06's, on the same structure.", "The indices and the reflectance, at normal incidence, hold well below the gap and above the vibrations, and the polarisability is by Clausius and Mossotti's relation. A single permittivity is a mean over directions, and the single index and the reflectance follow from the mean electronic permittivity. The principal indices are listed lowest first, and the birefringence is their spread.", "Tensors have x along a and y in the plane of a and b, and a Born tensor is that of the atom at its site's listed position, with a row for each direction of the field. An element's sites are numbered in the structure's order.", "The listed frequencies are harmonic, at Γ and transverse, with each degenerate set given once. Stability away from Γ wasn't calculated.", "The remaining notes are on the crystal's structure and ground state.", "In our tests on oxides, the gap in r²SCAN with a U missed measured ones by 0.5 eV on average, and was about as often too wide as too narrow.", "r²SCAN+U can choose the wrong magnetic order, or give one to a crystal that really has none."], "caution": "Some of these results are doubtful; see the notes after them.", "structure": {"cell": {"a": 5.587, "b": 5.614, "c": 9.729, "beta": 125.02}, "sites": [["La", "4e", 0.256, 0.0417, 0.7486], ["Mn", "2a", 0, 0, 0], ["V", "2d", 0.5, 0, 0.5], ["O", "4e", 0.1749, 0.0206, 0.2599], ["O", "4e", 0.2614, 0.6968, 0.0437], ["O", "4e", 0.3537, 0.2246, 0.0467]], "relaxed_in": "r²SCAN+U (U = 1.7 eV on Mn and 1 eV on V)", "starting_structure": "a calculated one from the Materials Project"}, "values": {"static_permittivity": 32.9, "electronic_permittivity": 5.38, "ionic_permittivity": 27.6, "refractive_index": 2.32, "principal_refractive_indices": [2.272, 2.337, 2.347], "birefringence": 0.074, "reflectance_below_the_gap": 0.158, "electronic_polarisability_Å3_per_formula_unit": 17.7, "static_permittivity_tensor": [[30.7, 0, -1.5], [0, 38.9, 0], [-1.5, 0, 29.2]], "electronic_permittivity_tensor": [[5.45, 0, -0.07], [0, 5.51, 0], [-0.07, 0, 5.18]], "born_charges_e": [{"site": "La", "mean": 4.31, "tensor": [[4.49, -0.28, -0.18], [-0.27, 4.32, 0.08], [0.09, 0.2, 4.12]]}, {"site": "Mn", "mean": 2.58, "tensor": [[2.47, -0.29, 0.3], [0.24, 2.69, 0.1], [-0.26, 0.1, 2.57]]}, {"site": "V", "mean": 5.79, "tensor": [[5.77, 0.09, 0.36], [-0.9, 6.21, -0.09], [-0.77, 0.37, 5.4]]}, {"site": "O1", "mean": -2.78, "tensor": [[-2.73, -0.14, -0.47], [-0.16, -2.18, 0.17], [-0.22, 0.06, -3.43]]}, {"site": "O2", "mean": -2.78, "tensor": [[-3.07, 0.76, 0.21], [0.44, -2.94, 0], [0.37, 0.01, -2.32]]}, {"site": "O3", "mean": -2.94, "tensor": [[-2.81, -0.58, 0.11], [-0.82, -3.65, 0.34], [0.28, 0.5, -2.36]]}], "infrared_active_frequencies_cm-1": [82, 96, 101, 151, 153, 160, 163, 166, 188, 206, 223, 238, 239, 245, 251, 277, 282, 295, 306, 322, 344, 345, 365, 369, 413, 433, 456, 476, 485, 496, 502, 524, 534], "permittivity_that_each_adds": [0.28, 0.25, 0.47, 3.68, 0.47, 2.47, 3.61, 0.61, 0.19, 3.0, 2.54, 0.21, 1.15, 0.27, 0.82, 1.22, 0.03, 0.23, 0.54, 0.08, 0.55, 1.14, 1.33, 1.24, 0.16, 0.02, 0.02, 0.04, 0.34, 0.27, 0.07, 0.23, 0.01], "other_optical_frequencies_cm-1": [91, 99, 123, 128, 129, 158, 167, 188, 197, 207, 242, 278, 311, 317, 336, 349, 404, 412, 426, 440, 500, 551, 615, 619], "highest_polar_longitudinal_frequency_cm-1": 673}, "ground_state": {"method": "r²SCAN+U", "program": "dft", "energy_above_hull_meV_per_atom": 0, "magnetic_order": "ferromagnetic", "kind_of_order_is_decided_in_this_method": false}, "notes_on_the_results": {"notes": ["Of the 27.6 that the ions add to the mean permittivity, 3.68 comes from the vibration at 151 cm⁻¹ (kinetic energy 45% O, 34% La and 13% V), 3.61 from that at 163 cm⁻¹ (40% La, 29% O, 19% Mn and 12% V) and 3.00 from that at 206 cm⁻¹ (46% O and 46% Mn). The lowest vibration that adds 0.1 or more is at 82 cm⁻¹ (89% La), and adds 0.28. The polar vibrations' mean frequency, weighted by what each adds and taken over inverse squares, is 187 cm⁻¹.", "The lowest optical vibration's kinetic energy is 89% La, and the highest one's 100% O.", "Where the gap without exact exchange is narrow or closed, as it is here, HSE06's electronic permittivity can be far off.", "The structure's symmetry forbids piezoelectricity.", "For comparison, the crystal was relaxed again and calculated wholly in PBEsol, with a U of 3.9 eV on Mn and 2.4 eV on V. Its volume there is 1.1% smaller. That gives a mean electronic permittivity of 6.71 and a static one of 33.5, with the lowest vibration at 80 cm⁻¹. That relaxation, and any run in PBEsol with phonons or Berry phases, count in this record's times, but not in its values.", "The remaining notes are on the crystal's structure and ground state.", "The magnetic order is undecided, since the lowest states are too close to rank with confidence.", "The gap depends on the order: in r²SCAN+U and on the same k-points, another state, with opposed spins and no net moment, has a gap that is 0.09 eV wider."]}, "run_times": {"this_property": ["r²SCAN+U finite-difference Γ-point phonons with their ground state (20 atoms, 150 k-points, spin-polarised): 36 min on 16 vCPUs (AMD EPYC).", "r²SCAN+U single point with Berry-phase polarisation, 31 runs (20 atoms, 245 k-points, spin-polarised): 2.3 to 6.1 min each on 16 vCPUs (AMD EPYC), summing to 2.4 h.", "HSE06 single point (20 atoms, 36 k-points, spin-polarised): 9.0 min on 16 vCPUs (AMD EPYC).", "HSE06 DFPT permittivity and Born charges with their ground state (20 atoms, 36 k-points, spin-polarised): 50 min on 32 vCPUs (AMD EPYC).", "PBEsol+U single point, 4 runs (20 atoms, spin-polarised): from 31 s (24 k-points, light settings) to 63 s (36 k-points) on 4 vCPUs (Intel Xeon), summing to 3.0 min.", "PBEsol+U single point, 2 runs (20 atoms, spin-polarised): 18 s (150 k-points) and 24 s (192 k-points) on 16 vCPUs (AMD EPYC).", "PBEsol+U search for the lowest filling of the orbitals, 2 runs (20 atoms, 12 k-points, spin-polarised, light settings): 32 s to 11 min each on 4 vCPUs (Intel Xeon).", "PBEsol+U relaxation (20 atoms, 72 k-points, spin-polarised, 7 steps): 28 s on 16 vCPUs (AMD EPYC).", "PBEsol+U single point with band energies, 2 runs (20 atoms, 150 k-points, spin-polarised): 17 s (bands at 38 k-points) and 35 s (bands at 165 k-points) on 16 vCPUs (AMD EPYC).", "PBEsol+U DFPT Γ-point phonons, permittivity and Born charges with their ground state (20 atoms, 96 k-points, 384-point k-mesh for the field's response in a reduced basis, spin-polarised): 38 min on 16 vCPUs (AMD EPYC).", "Together these used 89 vCPU-hours."]}}